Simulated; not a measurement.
{"formula": "BaSnO3", "space_group": "R-3", "property": "refractive index and optical absorption", "method": {"name": "r²SCAN by independent particles, moved to HSE06's gap, without excitons, local fields, phonons or spin–orbit coupling", "program": "dft", "known_error": "In our tests on 54 crystals with direct gaps over 1.2 eV, it missed the refractive index measured below the gap by 3% on average, while Abbe numbers were about a quarter too high, and absorption near the edge was often only half the measured."}, "notes": ["The remaining notes are on the crystal's structure and ground state.", "The gap in r²SCAN is typically 20 to 30% too narrow, by our tests."], "structure": {"cell": {"a": 5.69, "c": 17.312}, "sites": [["Ba", "6c", 0, 0, 0.1284], ["Sn", "6c", 0, 0, 0.3389], ["O", "18f", 0.0095, 0.4166, 0.9306]], "relaxed_in": "r²SCAN", "starting_structure": "a calculated one from the Open Quantum Materials Database"}, "values": {"refractive_index_at_long_wavelengths": 1.89, "electronic_permittivity": 3.58, "refractive_index_at_589_nm": 1.92, "refractive_index_at_589_nm_by_polarisation": {"across c": 1.93, "along c": 1.91}, "birefringence_at_long_wavelengths": 0.022, "birefringence_at_589_nm": 0.023, "abbe_number": 38, "onset_of_direct_absorption_at_1_per_μm_eV": 4.91, "onset_above_band_gap_eV": 0.49, "onset_of_direct_absorption_at_10_per_μm_eV": 5.43, "direct_absorption_at_589_nm_per_μm": 0, "efficiency_of_an_ideal_solar_cell_0.5_μm_thick_by_direct_absorption_percent": 0.0}, "measured": ["Measured on BaSnO3 (cubic perovskite, Pm-3m): electronic permittivity 3.3 (single crystal).", "Measured on BaSnO3 (Pm-3m): refractive index 2.07.", "Measured on BaSnO3 (cubic perovskite, Pm-3m): refractive index 2.09 (single crystal, at 600 nm).", "Measured on BaSnO3 (cubic perovskite, Pm-3m): refractive index 2.2 (single crystal, at 400 nm).", "Measured on BaSnO3 (Pm-3m): refractive index 1.92 (single crystal, at 1800 nm, melt-grown).", "Measured on BaSnO3 (Pm-3m): refractive index 1.94 (single crystal, at 1000 nm, melt-grown).", "Measured on BaSnO3 (Pm-3m): refractive index 2.35 (single crystal, at 355 nm, melt-grown, ellipsometry).", "Measured on BaSnO3 (cubic perovskite, Pm-3m): refractive index 2.35 (single crystal, at 355 nm)."], "ground_state": {"method": "r²SCAN", "program": "dft", "energy_above_hull_meV_per_atom": 113, "magnetic_order": "none"}, "notes_on_the_results": {"notes": ["Every transition is moved up by 0.97 eV, which makes the least direct gap 4.81 eV, as in HSE06. The band gap in HSE06 is 4.42 eV, and without phonons nothing is absorbed between the two.", "The transition across r²SCAN's least direct gap, at Γ, is forbidden or nearly so: its Kane energy 2|p|²/m is under 0.01 eV. The first transition at that point whose mean Kane energy is 1 eV or more lies 0.06 eV higher.", "Some polarisation reaches 1 per μm at 4.88 eV, and at 5.09 eV all of them do, a spread of 0.21 eV. By axis, it is first reached at 4.88 eV across c and 5.09 eV along c.", "Up to 12 eV, the mean ε₂, smoothed by 0.1 eV, has peaks of 3.6 at 8.3 eV, 4.4 at 9.4 eV and 4.0 at 11.0 eV.", "The onsets share the error of HSE06's gap. In our tests on crystals other than halides to which it gave 4 to 6 eV, HSE06 missed 14 measured band gaps by 0.4 eV on average, nearly always too narrow, and 28 edges of absorption by as much, either way.", "The remaining notes are on the crystal's structure and ground state.", "The crystal lies 113 meV per atom above another structure of this formula, a measured one (COD 1538370) in space group Pm-3m."]}, "run_times": {"this_property": ["HSE06 single point with band energies (10 atoms, 50 k-points, bands at 3 k-points): 15 s on 16 vCPUs (AMD EPYC).", "r²SCAN single point with independent-particle optics, 2 runs (10 atoms, 100 k-points): 10 s (1 k-point for the optics, 29 empty bands) and 2.1 min (44 empty bands, k·p interpolation between the k-points) on 4 vCPUs (AMD EPYC).", "Together these used 13 vCPU-minutes."]}}